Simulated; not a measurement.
{"step": "Rh(acac)(cod)* → Rh(cyclo[CH2CH2CHCHCH2CHCHCH])(acac)* + H*", "covered_by": "acac*, 2 in the cell, or 1.3 a nm²", "abbreviations": {"acac": "acetylacetonate, C5H7O2", "cod": "1,5-cyclooctadiene, C8H12"}, "face": "Rh(111)", "about": "Part of a network of reactions for the thermal atomic layer deposition of Rh on itself. The slab was cut from the crystal at rev-vdW-DF2's lattice (a = 3.811 Å), and is 6.6 Å thick, with its lowest 50% of atoms held. In rev-vdW-DF2's tests of this slab with Cl, CO and an adatom, a finer k-mesh than the energies' moved an energy of adsorption by up to 0.01 eV (0.6%), a wider cell (where the site was the same) by 0.04 eV (2.1%), and more held layers by 0.06 eV (3.0%), where the percentages are of those energies' mean size. The clean slab has no moment in rev-vdW-DF2, but r²SCAN+rVV10 has a magnetic state that is 3 meV an atom lower, which isn't used.", "method": "Plane-wave PAW DFT in our DFT code. rev-vdW-DF2 made the structures and vibrations, from starts that learned potentials proposed, and r²SCAN+rVV10, optB88-vdW and RPBE are single points on those structures. optB88-vdW is close kin to rev-vdW-DF2, so their agreement shows little. RPBE has no dispersion, so it binds large fragments too weakly, to the slab and to each other. A star marks what is adsorbed. Energies are electronic, with no zero-point energy unless they say so. PET-MAD ran with D3 dispersion. The slab is Rh100, with its lowest 50 atoms held, in a cell of 1.57 nm² by 25 Å, with a dipole correction. Its k-mesh is 2×2 shifted for structures and 3×3 for energies, which are extrapolated from a Gaussian smearing of 0.2 eV. Each energy had a search for lower electronic states. rev-vdW-DF2's also tested for a magnet, and the other methods have spin only where it found one. In a bond or a structure the slab's atoms are marked (s) and the layer's (l), and z is from the slab's highest atom under the layer alone. Atoms count as bonded within 1.22 times the sum of their covalent radii plus 0.1 Å, and hollows of different stacking aren't told apart. Wavenumbers are with the slab held still, so by the reduced mass the stretch of a bond to one of its atoms is too low, by up to about half where that atom is much the lighter. The layer is held still too, so the stretch of a heavy atom's bond to one of its light atoms can be several times too low. The layer's copies are spectators, and whatever the equation names is added to them. Every structure has that same count, which stay whole on the slab but are arranged anew, and its energy is taken against the layer alone, as its own search arranged it, which needn't be the lowest way. What is added can squeeze the spectators into the rest of a small cell, which can cost more than on a wide face at this coverage. Only a metal atom that is added, bare or in a complex, may bond to spectators, and not if one of its ligands is their like. Any other bond to one counts as another species, and so as another step. Whether such a layer would form, or last at a process's temperature, isn't tested here. Each reactant and product is at its lowest found, in a cell of its own with the whole layer. But Rh(acac)(cod)* was sought by landing the free molecule, so a lower form may lie behind a barrier. A path may pass through such a form, and the values still count from the given one.", "the_layer_alone_in_rev-vdW-DF2": {"copies_by_their_bonds": {"C to 1 Rh (×3); O to 1 Rh; O to 2 Rh": 2}}, "search": "The learned potential PET-MAD began 18 scans and 40 guesses with the bonds half made, tried tops in 112 further arrangements of the spectators, and refined the lowest. DFT tried 3 of its lowest paths, and a lower one may exist. Moves between sites, of the spectators too, are taken to be faster than the step.", "known_errors": ["Against 15 barriers of small molecules on Ru, Rh, Ir and NiAl, derived from measurements (three are those of functionals that match molecular beams, one of them RPBE), the mean absolute error was 0.41 eV (46% of the mean size) in rev-vdW-DF2, 0.50 (55%) in r²SCAN+rVV10, 0.35 (39%) in optB88-vdW and 0.16 (18%) in RPBE. On average rev-vdW-DF2 put the 7 from the gas 0.56 eV (77%) too low, the 5 splittings on the surface 0.29 eV (31%) too low and the 3 recombinations 0.28 eV (22%) too high. In rev-vdW-DF2, 29 differences between them of over 0.2 eV (0.87 on average) were 58% off, and 86% had the right sign. So rev-vdW-DF2 missed our pass mark (0.2 eV and 25%, with differences under 50% off and 85% right in sign). RPBE met it. Trends between faces are barely tested. No measured case had a halogen, a precursor or a large ligand, or was on Mo or a silicide.", "In all 26 whole reactions that were checked against tabulated enthalpies (of metal halides, carbonyls and RuO₄), all four methods put the way from the gaseous precursor to the film too far uphill, by a mean 1.6 to 1.9 eV a molecule (47% to 57% of the mean size). Their spread doesn't show this error, and how it's shared among the steps is unknown.", "That check is of clean faces. Among spectators only two values were checked, water's binding among O on Ru and CO's barrier to burning among O on Rh (with 0.44 of a layer, against the measured 0.5), and the mean absolute error was 0.18 eV (20% of the mean size) in rev-vdW-DF2, 0.33 (37%) in r²SCAN+rVV10, 0.18 (21%) in optB88-vdW and 0.27 (30%) in RPBE. These are too few for a pass.", "A lower arrangement may exist. A fragment that is no step's reactant has seldom had such a start.", "Of 161 random states and tops on covered faces, a search twice as long from another seed found one lower by over 0.1 eV for 29 (18%), by 1.12 eV at most, and only a higher one for 25. It found one for 1 of the 2 that had none.", "In 14 random cases with no spin in the narrower cells, VASP's r²SCAN+rVV10 gave the saddles' heights over their two ends within 0.008 eV of this program's on average (1.0% of their mean size), and 0.04 eV at worst."], "outcome": "The top is a saddle that was converged on DFT's forces, with a negative curvature along its mode. DFT relaxations from its two sides gave the structures before and after it. Those could stop at 0.05 eV/Å, so either may be a shelf and no true minimum.", "top_above_the_reactants_eV": {"covered": {"rev-vdW-DF2": 0.8, "r²SCAN+rVV10": 0.76, "optB88-vdW": 0.97, "RPBE": 1.22, "range": "0.46 eV, 49% of their mean size (0.21 eV without RPBE)"}, "clean": {"rev-vdW-DF2": 0.74, "r²SCAN+rVV10": 0.71, "optB88-vdW": 0.89, "RPBE": 1.06}}, "top_above_the_free_molecule_eV": {"covered": {"rev-vdW-DF2": -1.57, "r²SCAN+rVV10": -2.29, "optB88-vdW": -1.57, "RPBE": 2.59, "range": "4.88 eV, 243% of their mean size (0.72 eV without RPBE)", "signs": "differ, but only by RPBE's"}, "clean": {"rev-vdW-DF2": -1.95, "r²SCAN+rVV10": -2.67, "optB88-vdW": -1.85, "RPBE": 1.56}}, "rise_of_the_top_from_the_clean_face_eV": {"rev-vdW-DF2": 0.38, "r²SCAN+rVV10": 0.38, "optB88-vdW": 0.28, "RPBE": 1.03, "range": "0.75 eV, 145% of their mean size (0.10 eV without RPBE)", "signs": "agree"}, "rates": {"about": "By transition-state theory, at kT/h over the highest in free energy of the top and the two sides, with no tunnelling, diffusion or count of equivalent paths. Where two fragments meet, a constant is per site, and is to be multiplied by both coverages. The adsorbate's atoms vibrate harmonically on a rigid slab, with imaginary modes and those under 50 cm⁻¹ raised to that, which understates the entropy of what is loosely bound. They leave out the layer's own vibrations and the entropy of its arrangements. The products apart have no energy here, so no rise to them is counted.", "°C": [200, 300, 400], "forward": {"rev-vdW-DF2_zero_point_change_to_the_top_eV": -0.19, "rev-vdW-DF2_prefactor_over_the_top_at_300_°C_per_s": "3.7e+12", "log10_rate_constant_per_s": {"rev-vdW-DF2": [6.0, 7.2, 8.0], "r²SCAN+rVV10": [6.4, 7.5, 8.3], "optB88-vdW": [4.2, 5.7, 6.8], "RPBE": [1.5, 3.5, 4.9], "range": [4.9, 4.0, 3.4], "range_without_RPBE": [2.2, 1.8, 1.5]}}, "from_the_gas": {"about": "Of an ideal gas that is trapped at every collision, and then either leaves or takes this step, on 15 sites a nm². It assumes a free way to where the path begins, which may be a ready hole in the layer, so the real chance may be orders of magnitude lower.", "collisions_per_site_and_s_at_10_Pa": [4600.0, 4200.0, 3800.0], "log10_chance_per_collision_if_the_way_in_is_free": {"rev-vdW-DF2": [0.0, 0.0, 0.0], "r²SCAN+rVV10": [0.0, 0.0, 0.0], "optB88-vdW": [0.0, 0.0, 0.0], "RPBE": [-33.6, -29.1, -25.8], "range": [33.6, 29.1, 25.8], "range_without_RPBE": [0.0, 0.0, 0.0]}}}, "in_rev-vdW-DF2": {"apart": {"Rh(acac)(cod)*": "Rh to 2 Rh; C to 1 Rh (×3); O to 1 Rh (×2)", "H*": "H to 3 Rh"}, "along_the_path": {"before": {"eV_against_the_top_on_the_structures_mesh": -0.83, "parting_C20–H22_Å": 1.11, "bonded": "Rh to 2 Rh; C to 1 Rh (×3); O to 1 Rh (×2)"}, "top": {"eV_against_the_top_on_the_structures_mesh": 0.0, "parting_C20–H22_Å": 1.51, "bonded": "Rh to 2 Rh; C to 1 Rh (×4); O to 1 Rh (×2); H to 1 Rh (×2)"}, "after": {"eV_against_the_top_on_the_structures_mesh": -0.75, "parting_C20–H22_Å": 2.52, "bonded": "Rh to 2 Rh; C to 1 Rh (×5); O to 1 Rh (×2); H to 1 Rh; H to 3 Rh"}}, "at_the_top": {"bonds_to_the_slab_Å": {"Rh1–Rh(s)": [2.8, 2.82], "C6–Rh(s)": [2.15], "O7–Rh(s)": [2.13], "C8–Rh(s)": [2.17], "C10–Rh(s)": [2.25], "O15–Rh(s)": [2.14], "H19–Rh(s)": [1.92], "C20–Rh(s)": [2.3], "H22–Rh(s)": [1.61]}, "own_bonds_Å": {"C2–C6": 1.51, "Rh1–O7": 2.15, "C6–O7": 1.39, "C6–C8": 1.47, "C8–C10": 1.43, "C10–C11": 1.51, "Rh1–O15": 2.1, "C10–O15": 1.37, "Rh1–C16": 2.1, "Rh1–C18": 2.13, "C16–C18": 1.43, "C18–C20": 1.51, "C20–C23": 1.54, "Rh1–C26": 2.12, "C23–C26": 1.52, "Rh1–C28": 2.12, "C26–C28": 1.42, "C28–C30": 1.51, "C16–C33": 1.52, "C30–C33": 1.53}, "bader_charge_e": -0.34, "bader_charges_e": {"Rh1": 0.64, "C2": 0.02, "C6": 0.45, "O7": -0.99, "C8": -0.1, "C10": 0.49, "C11": 0.01, "O15": -1.02, "C16": -0.07, "C18": -0.12, "C20": -0.08, "C23": 0.04, "C26": -0.1, "C28": -0.07, "C30": 0.06, "C33": 0.05}, "work_function_eV": {"the_layer_alone": 4.63, "with_it": 3.8}, "wavenumbers_cm-1": "908i 50 79 100 101 112 123 134 154 179 184 201 214 227 235 244 253 262 289 319 326 352 373 377 392 396 416 427 458 485 497 525 549 561 590 650 677 699 769 798 809 826 830 851 859 892 910 910 935 942 972 993 996 1006 1011 1022 1045 1053 1076 1138 1147 1152 1169 1184 1187 1209 1218 1233 1257 1258 1283 1292 1316 1332 1346 1352 1374 1399 1402 1408 1410 1419 1420 1427 1438 1451 1956 2444 2843 2850 2885 2888 2890 2903 2937 2947 2948 2956 2983 3008 3010 3021 3049 3052 3056", "to_the_nearest_spectators_Å": ["H4–H(l) 2.03", "H14–O(l) 2.15"], "structure_Å": "Rh1 0.00 0.00 2.24; C2 4.11 -0.34 2.90; H3 3.64 -0.27 3.90; H4 4.30 -1.40 2.67; H5 5.07 0.19 2.92; C6 3.17 0.27 1.87; O7 2.02 -0.50 1.72; C8 2.99 1.72 1.98; H9 3.86 2.25 2.38; C10 1.78 2.49 2.02; C11 1.76 3.82 2.73; H12 1.43 3.64 3.77; H13 1.01 4.48 2.27; H14 2.74 4.30 2.74; O15 0.50 2.01 1.89; C16 -0.01 -1.71 3.45; H17 1.04 -2.05 3.47; C18 -0.73 -2.00 2.25; H19 -0.20 -2.80 1.64; C20 -2.25 -2.07 2.24; H21 -2.53 -2.94 2.87; H22 -3.17 -2.87 1.34; C23 -2.91 -0.81 2.80; H24 -3.80 -0.57 2.19; H25 -3.29 -1.00 3.82; C26 -2.00 0.42 2.82; H27 -2.37 1.27 2.23; C28 -1.11 0.75 3.88; H29 -0.86 1.81 3.96; C30 -0.88 -0.06 5.13; H31 0.03 0.32 5.62; H32 -1.70 0.08 5.85; C33 -0.68 -1.55 4.80; H34 -1.65 -2.08 4.80; H35 -0.07 -2.03 5.57; Rh(s) -1.35 0.15 -0.20; Rh(s) 1.36 0.06 -0.23; Rh(s) 4.02 0.13 -0.10; Rh(s) 2.69 2.49 -0.04; Rh(s) 0.01 2.44 -0.14; Rh(s) 0.00 -2.22 -0.17; Rh(s) -2.66 -2.18 -0.02; H(l) 4.43 -3.40 2.42; O(l) 4.70 4.48 1.86"}}, "notes": ["In RPBE the reactant lies above the free molecule at this structure, so barriers and rates from that state mean little there."], "doubts": ["The barrier to getting through the layer from the gas has no estimate here, and may be what limits this step."], "run_times": ["a search for a fragment's layers with the learned potential PET-MAD (226 atoms): 5,466 s on 16 vCPUs (AMD EPYC).", "anneals by molecular dynamics, and relaxations with a learned potential, and not DFT (128 atoms): 128 s on one shared H100.", "relaxations with a learned potential, and not DFT (128 atoms): 2 s on one shared H100.", "rev-vdW-DF2 relaxation of a slab in our DFT code, 4 runs (128 atoms): 183 to 239 s each on 16 vCPUs (AMD EPYC).", "rev-vdW-DF2 single point on a slab in our DFT code, with a search for lower electronic states, 4 runs (128 to 163 atoms): 55 to 3,167 s each on 16 vCPUs (AMD EPYC, Intel Xeon).", "a search for a fragment's poses with the learned potential PET-MAD (135 atoms): 2,110 s on 16 vCPUs (AMD EPYC).", "a search for a step's saddles with the learned potential PET-MAD, 2 runs (135 to 163 atoms): 2,109 to 2,563 s each on 16 vCPUs (AMD EPYC).", "a search for a fragment's poses among spectators with the learned potential PET-MAD (163 atoms): 1,955 s on 16 vCPUs (AMD EPYC).", "rev-vdW-DF2 search for a saddle and its ends in our DFT code, with the learned potential PET-MAD choosing the steps (163 atoms): 8,431 s on 16 vCPUs (Intel Xeon).", "r²SCAN+rVV10 single point on a slab in our DFT code, with a search for lower electronic states, 2 runs (128 to 163 atoms): 434 to 561 s each on 16 vCPUs (AMD EPYC).", "optB88-vdW single point on a slab in our DFT code, with a search for lower electronic states, 2 runs (128 to 163 atoms): 114 to 137 s each on 16 vCPUs (AMD EPYC).", "RPBE single point on a slab in our DFT code, with a search for lower electronic states, 2 runs (128 to 163 atoms): 96 to 131 s each on 16 vCPUs (AMD EPYC, Intel Xeon).", "rev-vdW-DF2 force constants of an adsorbate by finite differences in our DFT code, 6 runs (163 atoms): 1,522 to 3,529 s each on 16 vCPUs (AMD EPYC, Intel Xeon)."]}